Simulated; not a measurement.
{"formula": "Na3HoCl6", "space_group": "P2_1/c", "property": "large polarons", "method": {"name": "r²SCAN+rVV10, by Fröhlich's model and Feynman's solution of it, from the band masses, the Born charges and the vibrations at Γ, with the response to a field in r²SCAN", "program": "our DFT code", "known_error": "In our tests on six simple semiconductors and halides, the electrons' coupling lay within 20% of the value that follows from measurements in five (listed by Devreese, arXiv:cond-mat/0004497) and was half of it in CuCl (whose measured phonon we took from memory), and holes, edges of d or f bands and compounds of Pb, Bi or Po weren't tested; none of those tests used our PAW files with 4f in the core."}, "notes": ["With 4f held in the core, the band edges are those of the other electrons, and the real crystal may have a 4f level between them.", "Masses are in electron masses, at the polar phonons' energy from each band edge, and α is the Fröhlich coupling. The model leaves out short-range forces, which can trap a carrier whatever its α.", "Here k is in the reciprocal vectors of the cell that is given.", "The remaining notes are on the crystal's structure and ground state.", "Ho is calculated as trivalent, with its 4f electrons held in the core, so their moment and levels are left out. Its PAW file is pslibrary's, regenerated with an added f projector that was set by agreement with VASP.", "The gap in r²SCAN+rVV10 is usually too narrow, but the 4f levels that are left out, above all Pr's and Tb's, can really lie inside a wide gap, and make the real one narrower still."], "caution": "Some of these results are doubtful; see the notes after them.", "values": {"electron_frohlich_coupling": null, "electron_polaron_binding_meV": null, "electron_polaron_mass_m_e": null, "hole_frohlich_coupling": null, "hole_polaron_binding_meV": null, "hole_polaron_mass_m_e": null, "mean_longitudinal_polar_phonon_meV": null}, "structure": {"cell": {"a": 6.688, "b": 7.215, "c": 11.913, "beta": 122.94}, "sites": [["Na", "2a", 0, 0, 0], ["Na", "4e", 0.2079, 0.0884, 0.7422], ["Ho", "2d", 0.5, 0, 0.5], ["Cl", "4e", 0.1129, 0.1799, 0.4316], ["Cl", "4e", 0.2529, 0.8074, 0.921], ["Cl", "4e", 0.4052, 0.0614, 0.2583]], "relaxed_in": "r²SCAN+rVV10", "starting_structure": "a measured one from the Crystallography Open Database"}, "ground_state": {"method": "r²SCAN+rVV10", "program": "our DFT code", "energy_above_hull_meV_per_atom": 4, "magnetic_order_without_4f_moments": "none"}, "notes_on_the_results": {"notes": ["A polar vibration is so soft that the coupling depends on small errors in the forces. The lowest polar one lies at 22 cm⁻¹, and its kinetic energy is 60% Cl, 24% Ho and 17% Na. Adding (2.5 meV)² to the square of each vibration's energy changes the coupling by more than our limit of 8%.", "ε∞ is 2.70 and ε₀ is too large to be sure of, and 1/ε∞ − 1/ε₀, as a mean over directions, is 0.288. The longitudinal polar modes that screen most lie between 4 and 37 meV. One mean stands for them only roughly. Of all this, only ε∞ counts as a value.", "Electrons, at Γ: the conductivity mass is 2.5, and α uses ⟨√m⟩² = 2.9. Summed over the polar modes, α is 13.89, and with a mean phonon of 19 meV the length √(ħ/2mω) is 8.2 Å. The polaron is bound by 451 meV, and its mass is 3200. With the band's anisotropy, the coupling is taken to add to the polaron's mass as α = 16.61 would in a round band. By direction and band, the masses run from about 1.8 to 11 or more, so one mass stands for them only roughly. The polaron's binding and mass are unsure, since so strongly coupled a carrier may well trap itself and hop, which a large polaron's model doesn't describe. None of these numbers for the electrons counts as a value, since they rest on that soft vibration, and since in r²SCAN+rVV10 another valley at a point near k = (0.5, 0, 0), or a flat stretch of the band, lies within 0.05 eV of their edge, and the model leaves that out.", "Holes, at Γ: the conductivity mass is 1.8, and α uses ⟨√m⟩² = 2.6. Summed over the polar modes, α is 12.44, and with a mean phonon of 20 meV the length √(ħ/2mω) is 8.5 Å. The polaron is bound by 386 meV, and its mass is 9200. With the band's anisotropy, the coupling is taken to add to the polaron's mass as α = 23.18 would in a round band. By direction and band, the masses run from about 0.59 to 8.1 or more, so one mass stands for them only roughly. The polaron's binding and mass are unsure, since so strongly coupled a carrier may well trap itself and hop, which a large polaron's model doesn't describe. None of these numbers for the holes counts as a value, since they rest on that soft vibration.", "The remaining notes are on the crystal's structure and ground state.", "Its volume ends 5% smaller than in the measured structure from which it began, which is beyond the usual error."]}, "run_times": {"this_property": ["Our DFT code, r²SCAN+rVV10 finite-difference Γ-point phonons with their ground state (20 atoms, 24 k-points): 66 min on 16 vCPUs (AMD EPYC).", "Our DFT code, r²SCAN DFPT permittivity and Born charges with their ground state (20 atoms, 24 k-points, 96-point k-mesh for the field's response in a reduced basis): 3.6 min on 16 vCPUs (AMD EPYC).", "Our DFT code, r²SCAN+rVV10 single point with band energies, 4 runs (20 atoms, 24 k-points): from 9 s (bands at 25 k-points) to 19 s (bands at 105 k-points) on 16 vCPUs (AMD EPYC), summing to 54 s.", "Together these used 19 vCPU-hours."]}}